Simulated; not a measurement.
{"formula": "Zr4RhZn", "space_group": "I422", "property": "Bader charges", "method": {"name": "r²SCAN, with Bader's analysis of the density", "program": "our DFT code", "known_error": "In our tests on over 100 crystals, our DFT code's and VASP's mean charges of an element differed by 0.01 e in the median, and by about 0.3 e at most, in perchlorates, where our DFT code's match a calculation with all the electrons."}, "notes": ["A Bader charge is not an oxidation state: in a salt it's usually smaller, and in an alloy it also counts how the atoms share the space.", "Our own script averages the atoms' charges, and gives any maximum of the density on a bond between two like atoms of a non-metal or metalloid to those atoms.", "Electrons between the atoms, as in an electride, count as an atom's unless the density has a maximum there."], "structure": {"cell": {"a": 6.679, "c": 5.309}, "sites": [["Zr", "8j", 0.1596, 0.6596, 0.25], ["Rh", "2a", 0, 0, 0], ["Zn", "2b", 0, 0, 0.5]], "relaxed_in": "r²SCAN", "starting_structure": "a calculated one from the Alexandria database"}, "values": {"mean_charges_e": {"Zr": 0.77, "Rh": -1.85, "Zn": -1.22}, "mean_basin_volumes_Å3": {"Zr": 19.0, "Rh": 23.4, "Zn": 18.9}}, "ground_state": {"method": "r²SCAN", "program": "our DFT code", "energy_above_hull_meV_per_atom": 17, "magnetic_order": "none"}, "notes_on_the_results": {"notes": ["The remaining notes are on the crystal's structure and ground state.", "The crystal lies 17 meV per atom above another structure of this formula, one built by analogy with a form of Zr₄AgZn, in space group P4/mmm."]}, "run_times": {"this_property": ["Our DFT code, r²SCAN single point with Bader charges (6 atoms, 720 k-points): 38 s on 4 vCPUs (Intel Xeon)."]}}